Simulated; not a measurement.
{"formula": "MgAg2Zn", "space_group": "Fm-3m", "property": "orbital make-up of the electronic states", "method": {"name": "r²SCAN, with Löwdin's projections of the states", "program": "our DFT code", "known_error": "In our tests on 61 crystals, our DFT code and VASP agreed within 0.05 eV on a centre and 1 point on a share nine times in ten, but another choice of orbitals often changes a share by 10 to 60% of itself, and typically moves a centre by 0.1 eV, or by 0.3 for an early metal's d and 0.7 for a metal's p."}, "notes": ["Our DFT code projects the states on free atoms' orbitals, made orthogonal by Löwdin's method, and our own script averages over energy, so counts and shares are approximate.", "A shell's centre is the mean energy of the middle 80% of its filled states, over all its element's atoms, and its marks are the means around their 10% and 90% points. Its count includes its share of the bonds, so a formally empty shell has one too.", "In our tests against measurement (in arXiv:1505.05245 and arXiv:2007.11150), r²SCAN put the d states of Zn and Cd 1.6 to 3.2 eV too high.", "Energies are from the Fermi level, and states are counted down to −12 eV, or −17 for Zn 3d. A shell may have gaps between its marks, so its centre is a mean and needn't be a level. Weight in a distant band can pull a mark far out, and the centre too.", "Densities of states are of both spins, and are converged to about 5%, except beside narrow peaks and in dips. Those at the Fermi level are averaged over about 0.1 eV, so beside a steep edge they take in its tail."], "caution": "Some of these results are doubtful; see the notes after them.", "structure": {"cell": {"a": 6.421}, "sites": [["Mg", "4a", 0, 0, 0], ["Ag", "8c", 0.25, 0.25, 0.25], ["Zn", "4b", 0.5, 0.5, 0.5]], "relaxed_in": "r²SCAN", "starting_structure": "a measured one from the Crystallography Open Database"}, "values": {"filled_shells": {"Ag 4d": {"electrons_per_atom": 9.9, "centre_eV": -5.39, "lower_mark_eV": -6.4, "upper_mark_eV": -4.6}, "Zn 3d": {"electrons_per_atom": 10.0, "centre_eV": -7.65, "lower_mark_eV": -7.7, "upper_mark_eV": -7.0}}, "states_at_the_fermi_level_per_eV_per_atom": 0.25, "mean_states_per_eV_per_atom_in_ranges_from_the_fermi_level": {"−1.5 to 0 eV": 0.29, "−0.3 to 0 eV": 0.26, "0 to 0.3 eV": 0.24, "0 to 1.5 eV": 0.21}, "shares_at_the_fermi_level_percent": {"Ag 4d": 6, "the rest": 94}, "states_at_the_fermi_level_per_eV_per_atom_of_its_element": {"Ag 4d": 0.03, "Zn 3d": 0.004}}, "ground_state": {"method": "r²SCAN", "program": "our DFT code", "energy_above_hull_meV_per_atom": 4, "magnetic_order": "none"}, "notes_on_the_results": {"notes": ["Within 1.5 eV of the Fermi level the density of states, per eV and atom and averaged over about 0.1 eV, is highest (0.31) at −1.30 eV. Within 1.5 eV of the Fermi level it is lowest (0.17) at +1.45 eV.", "The rest of the states lies in shells that aren't named, such as most elements' outer s, or in no orbital, as between the atoms. At the Fermi level it is so large that the named shells are a poor description. Most metals' empty p shells aren't projected on, so their neighbours' counts and shares take in part of that weight."]}, "run_times": {"this_property": ["Our DFT code, r²SCAN single point with density of states (4 atoms, 10×10×10 k-mesh, 18×18×18 k-mesh for the density of states): 11 s on 4 vCPUs (AMD EPYC)."]}}